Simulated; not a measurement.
{"formula": "Cs3Nb2AsSe11", "space_group": "Cc", "property": "relaxed structure and ground state", "method": {"name": "r²SCAN+D4", "program": "dft", "in_general": "The crystal is relaxed with density functional theory in a plane-wave PAW code, using r²SCAN+D4, with spin. That is r²SCAN, a meta-GGA functional, with the D4 correction for dispersion forces. DFT starts from a learned potential's guess (PET-MAD or PET-OMat) where that lies near the starting structure, and from the starting structure too where the guess goes far. A few collinear magnetic orders are tried wherever a moment survives, and the relaxation keeps the starting symmetry unless such an order lowers it. All this is at 0 K, for perfectly ordered crystals, without zero-point energy, spin–orbit coupling or a Hubbard U. D4 adds an attraction between pairs of atoms, whose strength goes by their elements, their numbers of neighbours and their estimated charges, and a term for triples. For many elements the pairs' strength can change abruptly with the number of neighbours, which put steps of up to 40 meV per atom in the energies of their measured crystals as we scaled the cells. Such steps turned up with Be, Na, Mg, K, Ca, Cr, Mn, Fe, Co, Ni, Rb, Sr, Tc, Ru, Pd, In, Sn, Cs, Ba, Eu, Re, Os, Tl and Pb, though seldom with some of them. Smaller ones, of up to about 7 meV per atom, also turned up with some of the other elements, most often Mo and W."}, "notes": ["The dispersion term of r²SCAN+D4 can change abruptly with an atom's number of neighbours. As we scaled measured crystals' cells, this put steps of up to 5 meV per atom in the energies of some with Cs. We didn't check this crystal or its elements' references for such a step. One could make its cell and energy wrong."], "values": {"volume_Å3_per_atom": 32.01, "density_g_per_cm3": 4.66, "formation_energy_eV_per_atom": -0.892, "band_gap_eV": 1.45, "least_direct_gap_eV": 1.55, "magnetic_order": "none"}, "structure": {"cell": {"a": 15.359, "b": 13.923, "c": 10.282, "beta": 98.14}, "sites": [["Cs", "4a", 0, 0.0684, 0], ["Cs", "4a", 0.1075, 0.4208, 0.7597], ["Cs", "4a", 0.2508, 0.076, 0.6693], ["Nb", "4a", 0.1964, 0.2326, 0.2742], ["Nb", "4a", 0.3791, 0.2999, 0.0884], ["As", "4a", 0.4627, 0.166, 0.8298], ["Se", "4a", 0.0262, 0.1654, 0.6711], ["Se", "4a", 0.0886, 0.3084, 0.0861], ["Se", "4a", 0.1126, 0.3378, 0.4305], ["Se", "4a", 0.1317, 0.088, 0.3294], ["Se", "4a", 0.2034, 0.2123, 0.0212], ["Se", "4a", 0.2941, 0.4584, 0.0287], ["Se", "4a", 0.3001, 0.4045, 0.2463], ["Se", "4a", 0.3209, 0.2597, 0.472], ["Se", "4a", 0.3631, 0.1739, 0.2921], ["Se", "4a", 0.3919, 0.1136, 0.0155], ["Se", "4a", 0.3967, 0.3205, 0.8374]], "relaxed_in": "r²SCAN+D4", "starting_structure": "a measured one from the Crystallography Open Database", "before_relaxation": {"space_group": "Cc", "cell": {"a": 15.254, "b": 13.748, "c": 10.187, "beta": 98.37}, "sites": [["Cs", "4a", 0, 0.0683, 0], ["Cs", "4a", 0.1088, 0.4239, 0.7581], ["Cs", "4a", 0.2521, 0.0761, 0.6726], ["Nb", "4a", 0.1986, 0.2302, 0.2736], ["Nb", "4a", 0.3805, 0.2973, 0.0875], ["As", "4a", 0.4662, 0.1649, 0.8272], ["Se", "4a", 0.0277, 0.1669, 0.6697], ["Se", "4a", 0.0895, 0.3078, 0.084], ["Se", "4a", 0.1156, 0.336, 0.4323], ["Se", "4a", 0.1316, 0.0873, 0.3293], ["Se", "4a", 0.2045, 0.2109, 0.0186], ["Se", "4a", 0.2949, 0.4583, 0.0279], ["Se", "4a", 0.3017, 0.4036, 0.2461], ["Se", "4a", 0.3247, 0.2558, 0.4738], ["Se", "4a", 0.3655, 0.17, 0.2918], ["Se", "4a", 0.3957, 0.1104, 0.0126], ["Se", "4a", 0.3973, 0.3198, 0.8341]]}}, "measured": ["Measured at an unlisted temperature: a = 15.254 Å, b = 13.748 Å, c = 10.187 Å and β = 98.37° (Do and Kanatzidis, Journal of Alloys and Compounds 381, 41, 2004; COD 1536475). The relaxed volume is 3.0% larger. In the measured cell, the relaxed fractional coordinates put every atom within 0.07 Å of its measured place."], "notes_on_the_results": {"notes": ["Relaxed Cs₃Nb₂AsSe₁₁: space group Cc, 34 atoms in the primitive cell, 32.01 Å³ per atom, 4.66 g/cm³", "Neighbours: Cs1 has 11 Se at 3.56 to 4.30 Å [1 more Se at 4.54 Å]. Cs2 has 11 Se at 3.59 to 4.31 Å and 1 As at 4.19 Å [1 more Se at 4.62 Å]. Cs3 has 10 Se at 3.48 to 4.32 Å and 1 As at 3.66 Å [2 more Se at 4.67 to 4.73 Å]. Nb1 has 7 Se at 2.35 to 2.91 Å [distorted NbSe₇ pentagonal bipyramid]. Nb2 has 7 Se at 2.35 to 2.95 Å [distorted NbSe₇ pentagonal bipyramid]. As has 3 Se (1 at 2.38, 1 at 2.39 and 1 at 2.44 Å) and 2 Cs at 3.66 and 4.19 Å. Se1 and Se4 have 1 Nb at 2.35 Å and 4 Cs at 3.48 to 3.83 Å. Se2 has 1 Se at 2.38 Å, 1 Nb at 2.59 Å (Se–Se–Nb 64°) and 3 Cs (1 at 3.67, 1 at 3.75 and 1 at 4.16 Å). Se3 has 1 As at 2.39 Å, 1 Nb at 2.64 Å (As–Se–Nb 104°) and 2 Cs at 3.59 and 3.79 Å. Se5 has 1 Se at 2.38 Å, 2 Nb at 2.63 and 2.95 Å and 4 Cs at 3.69 to 4.32 Å. Se6 has 1 Se at 2.35 Å, 1 Nb at 2.59 Å (Se–Se–Nb 63°) and 3 Cs (1 at 3.56, 1 at 3.73 and 1 at 4.31 Å). Se7 and Se9 have 1 Se at 2.35 to 2.37 Å, 2 Nb at 2.60 to 2.91 Å and 2 Cs at 3.76 to 4.04 Å. Se8 has 1 Se at 2.37 Å, 1 Nb at 2.61 Å (Se–Se–Nb 65°) and 2 Cs at 3.53 and 3.63 Å. Se10 and Se11 have 1 As at 2.38 to 2.44 Å, 1 Nb at 2.65 to 2.71 Å (As–Se–Nb 89 to 92°) and 3 Cs at 3.89 to 4.30 Å. The shortest Nb–Nb distance is 3.73 Å.", "Formation energy: −0.892 eV per atom, from bcc Cs (space group Im-3m), bcc Nb (space group Im-3m), grey As (space group R-3m) and trigonal Se (space group P3_121).", "Magnetism: no moments survive from a start with parallel spins.", "Band gap (r²SCAN+D4): 1.45 eV, indirect, from Γ to a point near k = (0.84, 0, −0.53). The least direct gap is 1.55 eV, at a point near k = (0.83, 0, −0.5). Here k is in the reciprocal axes of the conventional cell."]}, "run_times": {"this_calculation": ["The learned potential PET-MAD, first guess at the structure, which DFT may not use (34 atoms): 17 s on 4 vCPUs (AMD EPYC).", "r²SCAN+D4 single point, 2 runs (34 atoms): 26 s (12 k-points, spin-polarised) and 52 s (48 k-points) on 16 vCPUs.", "r²SCAN+D4 relaxation (34 atoms, 12 k-points, 9 steps): 58 s on 16 vCPUs (Intel Xeon).", "r²SCAN+D4 single point with band energies, 4 runs (34 atoms, 12 k-points): from 32 s (bands at 7 k-points) to 80 s (bands at 45 k-points) on 16 vCPUs, summing to 4.1 min.", "Together these used 1.7 vCPU-hours."]}}